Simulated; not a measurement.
{"formula": "Ba2MgIr4Si4", "space_group": "Cmcm", "property": "Mössbauer parameters", "of": {"nucleus": "193Ir"}, "method": {"name": "r²SCAN", "program": "dft", "known_error": "These runs use's own PAW data, which differ from the ground state's."}, "notes": ["Spin–orbit coupling is left out, which can move the gradients at and beside Ir. In our tests it moved some heavy elements' by next to nothing, and Bi's in Bi₂Se₃ by over half.", "The line was fitted to shifts from −2.26 to +0.26 mm/s, so one outside that range may be further off."], "structure": {"cell": {"a": 10.83, "b": 7.104, "c": 11.341}, "sites": [["Ba", "8e", 0.2017, 0, 0], ["Mg", "4c", 0, 0.0252, 0.25], ["Ir", "8f", 0, 0.3206, 0.6274], ["Ir", "8g", 0.1314, 0.3711, 0.25], ["Si", "8f", 0, 0.3502, 0.0785], ["Si", "8g", 0.1837, 0.7057, 0.25]], "relaxed_in": "r²SCAN", "starting_structure": "a guess, made by putting other elements into another crystal's structure, and relaxing or resizing it with learned potentials"}, "values": {"sites": {"Ir1": {"isomer_shift_mm_per_s": 0.35, "quadrupole_splitting_mm_per_s": -1.92, "Vzz_1e21_V_per_m2": -11.8, "asymmetry": 0.57, "Vzz_axis": "towards a neighbouring Si"}, "Ir2": {"isomer_shift_mm_per_s": 0.32, "quadrupole_splitting_mm_per_s": -2.28, "Vzz_1e21_V_per_m2": -14.7, "asymmetry": 0.08, "Vzz_axis": "towards a neighbouring Si"}}, "mean_isomer_shift_mm_per_s": 0.34}, "ground_state": {"method": "r²SCAN", "program": "dft", "energy_above_hull_meV_per_atom": 15, "magnetic_order": "none"}, "notes_on_the_results": {"notes": ["The parameters are for atoms at rest. Velocities are for the γ ray of 73 keV. The splitting has the sign of eQVzz, for the ground level's tabulated quadrupole moment Q of +751 mb (Stone, IAEA, INDC(NDS)-0833, 2021). A site's number counts its element's sites in the structure's order.", "By Löwdin's projections in the DFT code, Ir1's d orbitals hold 8.16 electrons, and dxy + dx²−y² − (dxz + dyz)/2 − dz² is +0.05, with z along the axis of Vzz; Ir2's d orbitals hold 8.16 electrons, and dxy + dx²−y² − (dxz + dyz)/2 − dz² is −0.01, with z along the axis of Vzz. These counts move charge from anions to cations, so they compare only between sites with like neighbours, and to about 0.03 electron. A positive imbalance makes Vzz more positive, but uneven p orbitals, which aren't counted, often outweigh it.", "The isomer shift is against Ir metal, from the density at the nucleus by a straight line that is fitted to the measured shifts of 7 sites. So few sites make the known error itself unsure, and five of them are complex ions, which we calculated in salts of our own choice."]}, "run_times": {"this_property": ["r²SCAN single point with electric field gradients (22 atoms, 500 k-points): 4.6 min on 4 vCPUs (Intel Xeon).", "r²SCAN single point with electric field gradients on a coarser k-mesh as a check (22 atoms, 240 k-points): 69 s on 4 vCPUs (Intel Xeon).", "r²SCAN single point (22 atoms, 240 k-points): 19 s on 16 vCPUs (AMD EPYC).", "Together these used 28 vCPU-minutes."]}}